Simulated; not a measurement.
{"series": "Crystals in Pm-3m with 3 Al and 1 X in the primitive cell: Hall coefficients", "what_changes": "the element X, and at times its site or the structure's type", "about": "These values are gathered from the members' own records, and the series may have further members that aren't given here. A pair of members is compared in the methods that have both. The methods disagree on it if two put it in opposite orders, each by more than any stated margin, and it's otherwise too close to tell if one is within that margin. Signs are counted likewise. A percentage is null where the mean size is within the margin. Agreement between methods doesn't show that they're right.", "quantities": [{"quantity": "the mean weak-field Hall coefficient at 295 K, for equal mean free paths, in 1e-10 m³/C", "methods_and_checks": ["Plane-wave PAW DFT, on perfect crystals at zero pressure, some of which may really be disordered, or stable only at another pressure or temperature. The main method is r²SCAN. Every method takes the main one's 0 K lattice. The transport is semiclassical, and the scattering isn't calculated: all states are assumed to have equal paths. The mean is a third of the Hall tensor's trace, and is negative for electrons. Our Hall coefficients missed their lab check, which was fixed beforehand for equal paths. In 15 nonmagnetic compounds at room temperature, two of them silicides and none an aluminide, the main method's differed from the measured ones by a median 59%, with one sign wrong, and 5 of 14 elements' signs were wrong too. For equal times the compounds' differed by 57%, with no sign wrong. With the phonons' own scattering they differed by 39%, with no sign wrong, in the 14 that gave a value. Most of the measurements are of films or were read off figures, and three doubtful ones were left out. Other studies of three of our worst misses, which we looked for only afterwards, differ from those used by up to tenfold and lie nearer to ours, so these figures may overstate our errors up to twofold."], "members": [{"member": "Al3Li (Pm-3m)", "note": "The mean Hall coefficient's sign depends on the scattering: r²SCAN's for equal paths is the opposite of that for equal times and the phonons' own scattering in r²SCAN, PBEsol and RPBE, and so may be wrong. In r²SCAN its bands' parts of the mean Hall coefficient for equal paths nearly cancel, so unequal scattering could change even its sign.", "r²SCAN": -0.093, "PBEsol": -0.078, "LAK": -0.113, "HSE06": -0.134}, {"member": "Al3Sc (Pm-3m)", "note": "In r²SCAN its bands' parts of the mean Hall coefficient for equal paths nearly cancel, so unequal scattering could change even its sign.", "r²SCAN": -0.25, "PBEsol": -0.318, "LAK": -0.231, "HSE06": -0.301}, {"member": "Al3Zr (Pm-3m)", "r²SCAN": -2.42, "PBEsol": -2.42, "LAK": -2.46, "HSE06": -2.45, "r²SCAN with spin–orbit coupling": -2.43}, {"member": "Al3Lu (Pm-3m)", "r²SCAN": -0.884, "PBEsol": -1.38, "LAK": -0.579, "HSE06": -1.19, "r²SCAN with spin–orbit coupling": -0.68}], "agreement": {"margin": 0.05, "all methods": {"on_each_member's_sign": {"agree": 4, "disagree": 0}, "on_each_pair's_order": {"agree": 6, "disagree": 0}}, "PBEsol against r²SCAN": {"on_each_member's_sign": {"agree": 4, "disagree": 0}, "on_each_pair's_order": {"agree": 6, "disagree": 0}, "mean_difference": -0.137, "mean_absolute_difference_as_percent_of_the_mean_size": 15.9, "mean_absolute_difference_in_changes_between_members_as_percent_of_their_mean_size": 21.0}, "LAK against r²SCAN": {"on_each_member's_sign": {"agree": 4, "disagree": 0}, "on_each_pair's_order": {"agree": 6, "disagree": 0}, "mean_difference": 0.066, "mean_absolute_difference_as_percent_of_the_mean_size": 10.5, "mean_absolute_difference_in_changes_between_members_as_percent_of_their_mean_size": 14.1}, "HSE06 against r²SCAN": {"on_each_member's_sign": {"agree": 4, "disagree": 0}, "on_each_pair's_order": {"agree": 6, "disagree": 0}, "mean_difference": -0.107, "mean_absolute_difference_as_percent_of_the_mean_size": 11.7, "mean_absolute_difference_in_changes_between_members_as_percent_of_their_mean_size": 11.0}, "r²SCAN with spin–orbit coupling against r²SCAN": {"on_each_member's_sign": {"agree": 2, "disagree": 0}, "on_each_pair's_order": {"agree": 1, "disagree": 0}, "mean_difference": 0.097, "mean_absolute_difference_as_percent_of_the_mean_size": 6.5, "mean_absolute_difference_in_changes_between_members_as_percent_of_their_mean_size": 13.9}}}, {"quantity": "the mean weak-field Hall coefficient at 295 K, for equal relaxation times, in 1e-10 m³/C", "methods_and_checks": ["Plane-wave PAW DFT, on perfect crystals at zero pressure, some of which may really be disordered, or stable only at another pressure or temperature. The main method is r²SCAN. Every method takes the main one's 0 K lattice. The transport is semiclassical, and the scattering isn't calculated: all states are assumed to have equal times. The mean is a third of the Hall tensor's trace, and is negative for electrons. Our Hall coefficients missed their lab check, which was fixed beforehand for equal paths. In 15 nonmagnetic compounds at room temperature, two of them silicides and none an aluminide, the main method's differed from the measured ones by a median 59%, with one sign wrong, and 5 of 14 elements' signs were wrong too. For equal times the compounds' differed by 57%, with no sign wrong. With the phonons' own scattering they differed by 39%, with no sign wrong, in the 14 that gave a value. Most of the measurements are of films or were read off figures, and three doubtful ones were left out. Other studies of three of our worst misses, which we looked for only afterwards, differ from those used by up to tenfold and lie nearer to ours, so these figures may overstate our errors up to twofold."], "members": [{"member": "Al3Li (Pm-3m)", "note": "The mean Hall coefficient's sign depends on the scattering: r²SCAN's for equal paths is the opposite of that for equal times and the phonons' own scattering in r²SCAN, PBEsol and RPBE, and so may be wrong. In r²SCAN its bands' parts of the mean Hall coefficient for equal paths nearly cancel, so unequal scattering could change even its sign.", "r²SCAN": 0.255, "PBEsol": 0.235, "LAK": 0.246, "HSE06": 0.195}, {"member": "Al3Sc (Pm-3m)", "note": "In r²SCAN its bands' parts of the mean Hall coefficient for equal paths nearly cancel, so unequal scattering could change even its sign.", "r²SCAN": -2.69, "PBEsol": -2.68, "LAK": -2.71, "HSE06": -2.66}, {"member": "Al3Zr (Pm-3m)", "r²SCAN": -2.13, "PBEsol": -2.11, "LAK": -2.17, "HSE06": -2.12, "r²SCAN with spin–orbit coupling": -2.15}, {"member": "Al3Lu (Pm-3m)", "r²SCAN": -2.56, "PBEsol": -2.67, "LAK": -2.57, "HSE06": -2.56, "r²SCAN with spin–orbit coupling": -2.61}], "agreement": {"margin": 0.05, "all methods": {"on_each_member's_sign": {"agree": 4, "disagree": 0}, "on_each_pair's_order": {"agree": 5, "disagree": 0, "too_close_to_tell": 1}}, "PBEsol against r²SCAN": {"on_each_member's_sign": {"agree": 4, "disagree": 0}, "on_each_pair's_order": {"agree": 5, "disagree": 0, "too_close_to_tell": 1}, "mean_difference": -0.025, "mean_absolute_difference_as_percent_of_the_mean_size": 2.1, "mean_absolute_difference_in_changes_between_members_as_percent_of_their_mean_size": 4.5}, "LAK against r²SCAN": {"on_each_member's_sign": {"agree": 4, "disagree": 0}, "on_each_pair's_order": {"agree": 6, "disagree": 0}, "mean_difference": -0.0197, "mean_absolute_difference_as_percent_of_the_mean_size": 1.0, "mean_absolute_difference_in_changes_between_members_as_percent_of_their_mean_size": 1.1}, "HSE06 against r²SCAN": {"on_each_member's_sign": {"agree": 4, "disagree": 0}, "on_each_pair's_order": {"agree": 6, "disagree": 0}, "mean_difference": -0.005, "mean_absolute_difference_as_percent_of_the_mean_size": 1.3, "mean_absolute_difference_in_changes_between_members_as_percent_of_their_mean_size": 3.0}, "r²SCAN with spin–orbit coupling against r²SCAN": {"on_each_member's_sign": {"agree": 2, "disagree": 0}, "on_each_pair's_order": {"agree": 1, "disagree": 0}, "mean_difference": -0.035, "mean_absolute_difference_as_percent_of_the_mean_size": 1.5, "mean_absolute_difference_in_changes_between_members_as_percent_of_their_mean_size": 7.0}}}, {"quantity": "the mean weak-field Hall coefficient at 295 K, for the phonons' own scattering, in 1e-10 m³/C", "methods_and_checks": ["Plane-wave PAW DFT, on perfect crystals at zero pressure, some of which may really be disordered, or stable only at another pressure or temperature. The main method is r²SCAN. The linearised Boltzmann equation was solved at 295 K, at each functional's own 0 K lattice and without spin–orbit coupling, with harmonic phonons and their couplings from density-functional perturbation theory. It leaves out thermal expansion, anharmonicity, defects and all other scattering. The mean is a third of the Hall tensor's trace, and is negative for electrons. Our Hall coefficients missed their lab check, which was fixed beforehand for equal paths. In 15 nonmagnetic compounds at room temperature, two of them silicides and none an aluminide, the main method's differed from the measured ones by a median 59%, with one sign wrong, and 5 of 14 elements' signs were wrong too. For equal times the compounds' differed by 57%, with no sign wrong. With the phonons' own scattering they differed by 39%, with no sign wrong, in the 14 that gave a value. Most of the measurements are of films or were read off figures, and three doubtful ones were left out. Other studies of three of our worst misses, which we looked for only afterwards, differ from those used by up to tenfold and lie nearer to ours, so these figures may overstate our errors up to twofold."], "members": [{"member": "Al3Li (Pm-3m)", "r²SCAN": 0.199, "PBEsol": 0.212, "RPBE": 0.154}, {"member": "Al3Sc (Pm-3m)", "r²SCAN": -2.01, "PBEsol": -2.01, "RPBE": -2.23}, {"member": "Al3Zr (Pm-3m)", "r²SCAN": -1.12, "PBEsol": -1.26, "RPBE": -1.46}, {"member": "Al3Lu (Pm-3m)", "r²SCAN": -2.06, "PBEsol": -2.24, "RPBE": -2.61}], "agreement": {"margin": 0.05, "all methods": {"on_each_member's_sign": {"agree": 4, "disagree": 0}, "on_each_pair's_order": {"agree": 5, "disagree": 0, "too_close_to_tell": 1}}, "PBEsol against r²SCAN": {"on_each_member's_sign": {"agree": 4, "disagree": 0}, "on_each_pair's_order": {"agree": 5, "disagree": 0, "too_close_to_tell": 1}, "mean_difference": -0.0768, "mean_absolute_difference_as_percent_of_the_mean_size": 6.2, "mean_absolute_difference_in_changes_between_members_as_percent_of_their_mean_size": 9.4}, "RPBE against r²SCAN": {"on_each_member's_sign": {"agree": 4, "disagree": 0}, "on_each_pair's_order": {"agree": 5, "disagree": 0, "too_close_to_tell": 1}, "mean_difference": -0.289, "mean_absolute_difference_as_percent_of_the_mean_size": 21.4, "mean_absolute_difference_in_changes_between_members_as_percent_of_their_mean_size": 21.3}}}, {"quantity": "the transverse magnetoresistance at 295 K, in 10 T and for a path of 10 nm, in %", "methods_and_checks": ["Plane-wave PAW DFT, on perfect crystals at zero pressure, some of which may really be disordered, or stable only at another pressure or temperature. The main method is r²SCAN. Every method takes the main one's 0 K lattice. The transport is semiclassical, and the scattering isn't calculated: all states are assumed to have equal paths. It's a mean over three axes at right angles, and has no lab check."], "members": [{"member": "Al3Li (Pm-3m)", "r²SCAN": 0.66, "PBEsol": 0.68, "LAK": 0.64, "HSE06": 0.63}, {"member": "Al3Sc (Pm-3m)", "r²SCAN": 0.44, "PBEsol": 0.48, "LAK": 0.44, "HSE06": 0.44}, {"member": "Al3Zr (Pm-3m)", "r²SCAN": 1.0, "PBEsol": 1.0, "LAK": 1.1, "HSE06": 1.1, "r²SCAN with spin–orbit coupling": 1.0}, {"member": "Al3Lu (Pm-3m)", "r²SCAN": 0.74, "PBEsol": 1.3, "LAK": 0.58, "HSE06": 0.82, "r²SCAN with spin–orbit coupling": 0.71}], "agreement": {"margin": 0.01, "all methods": {"on_each_member's_sign": {"agree": 4, "disagree": 0}, "on_each_pair's_order": {"agree": 4, "disagree": 2}}, "PBEsol against r²SCAN": {"on_each_member's_sign": {"agree": 4, "disagree": 0}, "on_each_pair's_order": {"agree": 5, "disagree": 1}, "mean_difference": 0.155, "mean_absolute_difference_as_percent_of_the_mean_size": 21.8, "mean_absolute_difference_in_changes_between_members_as_percent_of_their_mean_size": 96.6}, "LAK against r²SCAN": {"on_each_member's_sign": {"agree": 4, "disagree": 0}, "on_each_pair's_order": {"agree": 5, "disagree": 1}, "mean_difference": -0.02, "mean_absolute_difference_as_percent_of_the_mean_size": 9.9, "mean_absolute_difference_in_changes_between_members_as_percent_of_their_mean_size": 45.5}, "HSE06 against r²SCAN": {"on_each_member's_sign": {"agree": 4, "disagree": 0}, "on_each_pair's_order": {"agree": 6, "disagree": 0}, "mean_difference": 0.0375, "mean_absolute_difference_as_percent_of_the_mean_size": 7.4, "mean_absolute_difference_in_changes_between_members_as_percent_of_their_mean_size": 26.7}, "r²SCAN with spin–orbit coupling against r²SCAN": {"on_each_member's_sign": {"agree": 2, "disagree": 0}, "on_each_pair's_order": {"agree": 1, "disagree": 0}, "mean_difference": -0.015, "mean_absolute_difference_as_percent_of_the_mean_size": 1.7, "mean_absolute_difference_in_changes_between_members_as_percent_of_their_mean_size": 11.5}}}]}